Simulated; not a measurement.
{"fragment": "SiH4", "formula": "SiH4", "covered_by": "F*, 24 in the cell, or 17.7 a nm²", "face": "Mo₃Si(110)", "about": "Part of a network of reactions for the thermal atomic layer deposition of Mo3Si on itself. The slab was cut from the crystal at rev-vdW-DF2's lattice (a = 4.891 Å), and is 6.7 Å thick, with its lowest 44% of atoms held and Si outermost. In rev-vdW-DF2 it had the lowest surface energy of 15 endings of 5 low-index faces that aren't polar, each in its smallest cell, at chemical potentials midway between those of the film's equilibria with its two neighbouring solids. In rev-vdW-DF2's tests of this slab with Cl, CO and an adatom, a finer k-mesh than the energies' moved an energy of adsorption by up to 0.008 eV (0.5%), a wider cell (where the site was the same) by 0.005 eV (0.3%), and more held layers by 0.05 eV (3.1%), where the percentages are of those energies' mean size.", "method": "Plane-wave PAW DFT in our DFT code. rev-vdW-DF2 made the structures and vibrations, from starts that learned potentials proposed, and r²SCAN+rVV10, optB88-vdW and RPBE are single points on those structures. optB88-vdW is close kin to rev-vdW-DF2, so their agreement shows little. RPBE has no dispersion, so it binds large fragments too weakly, to the slab and to each other. A star marks what is adsorbed. Energies are electronic, with no zero-point energy unless they say so. PET-MAD ran with D3 dispersion. The slab is Mo48Si24, with its lowest 32 atoms held, in a cell of 1.35 nm² by 25 Å, with a dipole correction. Its k-mesh is 2×2 shifted for structures and 3×3 shifted for energies, which are extrapolated from a Gaussian smearing of 0.2 eV. Each energy had a search for lower electronic states. rev-vdW-DF2's also tested for a magnet, and the other methods have spin only where it found one. In a bond or a structure the slab's atoms are marked (s) and the layer's (l), and z is from the slab's highest atom under the layer alone. Atoms count as bonded within 1.22 times the sum of their covalent radii plus 0.1 Å, and hollows of different stacking aren't told apart. Wavenumbers are with the slab held still, so by the reduced mass the stretch of a bond to one of its atoms is too low, by up to about half where that atom is much the lighter. The layer is held still too, so the stretch of a heavy atom's bond to one of its light atoms can be several times too low. The layer's copies are spectators, and whatever the equation names is added to them. Every structure has that same count, which stay whole on the slab but are arranged anew, and its energy is taken against the layer alone, as its own search arranged it, which needn't be the lowest way. What is added can squeeze the spectators into the rest of a small cell, which can cost more than on a wide face at this coverage. Only a metal atom that is added, bare or in a complex, may bond to spectators, and not if one of its ligands is their like. Any other bond to one counts as another species, and so as another step. Whether such a layer would form, or last at a process's temperature, isn't tested here.", "the_layer_alone_in_rev-vdW-DF2": {"copies_by_their_bonds": {"F to 1 Mo and 1 Si": 16, "F to 1 Si": 8}, "it_rebuilds_the_face": "It moves atoms of the slab by up to about 0.9 Å."}, "known_errors": ["Against 9 binding energies of H, O and small molecules on Ru, Rh and Ir, derived from measurements, the mean absolute error was 0.33 eV (29% of the mean size) in rev-vdW-DF2, 0.49 (43%) in r²SCAN+rVV10, 0.33 (29%) in optB88-vdW and 0.29 (25%) in RPBE. In rev-vdW-DF2, all of them were too strong. RPBE's error is mostly that of NH₃ and two alkanes, which it binds too weakly or not at all. In rev-vdW-DF2, 7 differences between them of over 0.2 eV (0.61 on average) were 25% off, and 100% had the right sign. So rev-vdW-DF2 missed our pass mark (0.2 eV and 25%, with differences under 50% off and 85% right in sign). Trends between faces are barely tested. No measured case had a halogen, a precursor or a large ligand, or was on Mo or a compound.", "That check is of clean faces. Among spectators only two values were checked, water's binding among O on Ru and CO's barrier to burning among O on Rh (with 0.44 of a layer, against the measured 0.5), and the mean absolute error was 0.18 eV (20% of the mean size) in rev-vdW-DF2, 0.33 (37%) in r²SCAN+rVV10, 0.18 (21%) in optB88-vdW and 0.27 (30%) in RPBE. These are too few for a pass.", "A lower arrangement may exist. A fragment that is no step's reactant has seldom had such a start.", "Of 161 random states and tops on covered faces, a search twice as long from another seed found one lower by over 0.1 eV for 29 (18%), by 1.12 eV at most, and only a higher one for 25. It found one for 1 of the 2 that had none.", "In 14 random cases with no spin in the narrower cells, VASP's r²SCAN+rVV10 gave the saddles' heights over their two ends within 0.008 eV of this program's on average (1.0% of their mean size), and 0.04 eV at worst."], "search": "The learned potential PET-MAD relaxed 112 starts, and then 144 changes to the lowest. The starts brought the free molecule down onto the layer or into a hole in it, or took its poses from the clean face, so a lower form may lie behind a barrier. Some were set aside, as one of the slab's atoms left its site (48 starts); it broke up (3 starts). Another learned potential relaxed the lowest again. DFT relaxed 5 of the proposed structures.", "reaction": "SiH4(g) → SiH4*", "its_energy_eV": {"covered": {"rev-vdW-DF2": -0.19, "r²SCAN+rVV10": -0.19, "optB88-vdW": -0.27, "RPBE": 0.08, "range": "0.35 eV, 192% of their mean size (0.08 eV without RPBE)", "signs": "differ, but only by RPBE's"}, "clean": {"rev-vdW-DF2": -1.39, "r²SCAN+rVV10": -1.52, "optB88-vdW": -1.25, "RPBE": -0.84}}, "rise_from_the_clean_face_eV": {"rev-vdW-DF2": 1.21, "r²SCAN+rVV10": 1.33, "optB88-vdW": 0.98, "RPBE": 0.91, "range": "0.42 eV, 38% of their mean size (0.35 eV without RPBE)", "signs": "agree"}, "in_rev-vdW-DF2": {"bonded": "it lies clear of the slab", "bonded_on_the_clean_face": "Si to 2 Mo and 2 Si; H to 1 Mo (×2)", "bonds_to_the_slab_Å": "none, and the nearest contact is 3.71 Å", "own_bonds_Å": {"Si1–H2": 1.49, "Si1–H3": 1.49, "Si1–H4": 1.49, "Si1–H5": 1.49}, "bader_charge_e": 0.02, "bader_charges_e": {"Si1": 2.62, "H2": -0.65, "H3": -0.65, "H4": -0.65, "H5": -0.65}, "work_function_eV": {"the_layer_alone": 6.38, "with_it": 6.35}, "wavenumbers_cm-1": "31 36 56 69 102 144 883 884 890 949 951 2168 2175 2183 2188", "to_the_nearest_spectators_Å": ["H4–F(l) 2.87", "H3–F(l) 3.02", "H2–F(l) 3.20"], "structure_Å": "Si1 0.00 0.00 3.76; H2 -0.80 -1.25 3.72; H3 -0.75 1.09 3.07; H4 1.30 -0.22 3.06; H5 0.26 0.39 5.18; F(l) 2.78 -0.06 0.61; F(l) -1.22 2.76 0.61; F(l) -1.05 -3.34 1.31"}, "notes": ["SiH4* is bound differently on the clean face (Si to 2 Mo and 2 Si; H to 1 Mo (×2)), so the two faces' values are of unlike states."], "doubts": ["Some of these results are doubtful; see the notes after them."], "notes_on_the_results": {"doubts": ["SiH4*, with the layer, moves an atom of the slab by about 0.94 Å, so it doesn't simply lie on the face as that was cut.", "On PET-MAD 21 of 112 starts of SiH4* broke up, so it may split where it reaches the slab, as most of those starts put it in a ready hole in the layer. Its state is only the lowest that stayed whole."]}, "run_times": ["a search for a fragment's layers with the learned potential PET-MAD (104 atoms): 5,550 s on 16 vCPUs (AMD EPYC).", "anneals by molecular dynamics, and relaxations with a learned potential, and not DFT (96 atoms): 98 s on one shared H100.", "relaxations with a learned potential, and not DFT, 2 runs (96 to 101 atoms): 2 s each on one shared H100.", "rev-vdW-DF2 relaxation of a slab in our DFT code, 10 runs (96 to 101 atoms): 43 to 542 s each on 16 vCPUs (AMD EPYC, Intel Xeon).", "rev-vdW-DF2 single point on a slab in our DFT code, with a search for lower electronic states, 4 runs (96 to 101 atoms): 72 to 603 s each on 16 vCPUs (AMD EPYC, Intel Xeon).", "a search for a fragment's poses with the learned potential PET-MAD (77 atoms): 244 s on 16 vCPUs (AMD EPYC).", "a search for a fragment's poses among spectators with the learned potential PET-MAD (101 atoms): 1,141 s on 16 vCPUs (Intel Xeon).", "r²SCAN+rVV10 single point on a slab in our DFT code, with a search for lower electronic states, 2 runs (96 to 101 atoms): 177 to 349 s each on 16 vCPUs (AMD EPYC, Intel Xeon).", "optB88-vdW single point on a slab in our DFT code, with a search for lower electronic states, 2 runs (96 to 101 atoms): 74 to 94 s each on 16 vCPUs (AMD EPYC, Intel Xeon).", "RPBE single point on a slab in our DFT code, with a search for lower electronic states, 2 runs (96 to 101 atoms): 50 to 52 s each on 16 vCPUs (AMD EPYC).", "rev-vdW-DF2 force constants of an adsorbate by finite differences in our DFT code (101 atoms): 1,064 s on 16 vCPUs (Intel Xeon)."]}